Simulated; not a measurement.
{"title": "Ga(CH₃)₃(g) + NH₂* → NH(Ga(CH₃)₂)* + CH₄(g), at a surface Ga atom on GaN(10-10)", "sort": "exchange with a surface group", "process": "epitaxy on GaN from the vapour, or its doping, pretreatment or contamination", "equation": "Ga(CH₃)₃(g) + NH₂* → NH(Ga(CH₃)₂)* + CH₄(g)", "surface": "GaN(10-10): the unreconstructed m-plane. It is clean but for the reacting site. The site is two bonded surface atoms (Ga and N), of which the first bears NH₂ and the second H. The step takes place at the first of those two atoms. In the equation, * marks a group on the surface.", "molecules": ["trimethylgallium"], "series": [{"series": "exchange with a surface group, as the reaction changes (crystal: GaN; face: (10-10); cover of the other sites: none; other atom's group: H; at a surface Ga atom)", "what_changes": "the reaction", "here": "Ga(CH₃)₃(g) + NH₂* → NH(Ga(CH₃)₂)* + CH₄(g)"}, {"series": "exchange with a surface group, as the crystal changes (reaction: Ga(CH₃)₃(g) + NH₂* → NH(Ga(CH₃)₂)* + CH₄(g); face: (10-10); cover of the other sites: none; other atom's group: H)", "what_changes": "the crystal", "here": "GaN, at a surface Ga atom"}], "method": {"slab": "The slab has 6 atomic layers, and was built at the bulk's r²SCAN+rVV10 lattice constants. Its lowest two layers are held, as is the underside's ending of H. The top's reconstruction and cover were chosen, and weren't tested against others. For this record DFT relaxed all but the 48 held atoms of the slab's 116 (Ga₄₈N₄₉H₁₉), in a periodic cell of 12.71 by 10.35 Å at 90° (1.32 nm²) that is 27.5 Å high.", "dft": "Plane-wave PAW DFT in our DFT code, with a cutoff of 510 eV (around which the plane waves fade out), a 2×2 mesh of k-points shifted from Γ by 0.5 and 0.5 of a step, Gaussian smearing of 0.02 eV and a dipole correction. Each gas is one molecule in a box, at the same cutoff. Structures were converged on r²SCAN+rVV10's own forces, to 0.03 eV/Å unless a doubt says otherwise, by our optimiser, in which a learned potential only chooses the next point. Each energy is then a single point with a search for lower electronic states, magnetic ones included. The values in HSE06-D3(BJ), rev-vdW-DF2, RPBE and ωB97M-V are such single points on r²SCAN+rVV10's structures, and not those methods' own minima or saddles. RPBE has no dispersion term, so can put a state that dispersion binds, as it does a large adsorbed molecule, far too high.", "search": "Paths were searched with the potential PET-MAD (PET-MAD-S 1.6, learned from r²SCAN without spin), with D3(BJ) added. From 2 choices of reacting atoms it relaxed 144 poses with the bonds half made, tried to climb from 19 of them to saddles, and drove the bonds from 10 other starts, and found 26 paths, repeats included. 3 of the lowest paths were then tried in DFT. The record gives one that runs downhill from the gas if there is one, and otherwise the lowest, preferring those without side reactions. Each saddle has a negative curvature in DFT, and was followed down on both sides. A lower path, or another reaction altogether, may exist. Any barrier between the gas and the path's start wasn't searched for in DFT. For the adsorbed gas, DFT also began from a like step's form, with this step's elements put in and relaxed on a learned potential.", "zero_point_terms": "They are harmonic, from the vibrations of 17 atoms at and around the reacting bonds, with all the others held. Each is for r²SCAN+rVV10's own states, and needn't suit a method whose value is between others.", "warnings": "The optimiser's points go through the program's interface for dynamics, which can warn of a trajectory's energy whenever the search jumps to an unrelated structure. A real change of electronic state at a given structure shows against its single point, and is then listed as a doubt."}, "known_errors": ["This sort of step hasn't been checked against measurements. Where 17 of our saddles' energies from the gas were set against experiments, mostly for small molecules on silicon and metals, r²SCAN+rVV10 was off by 0.38 eV on average (70% of their mean size), and too low in 16. On the same structures the error was 0.30 eV (55%) in rev-vdW-DF2, 0.28 eV (51%) in RPBE.", "In 94 random steps of this kind, a second search with two to four times the tries found a path more than 0.1 eV lower, or one with no barrier, in 6, where barriers averaged 1.0 eV. Six slower ones hadn't ended, and neither search can find a mechanism that wasn't among its routes.", "On our structures, mostly of non-metals, VASP's single points repeated 133 of r²SCAN+rVV10's barriers to 0.008 eV on average (1% of their mean size), and 159 reaction energies to 0.012 eV (1%). A finer k-mesh moved such values by under 0.01 eV on average (under 1%), and by 0.17 eV at most.", "Energies are electronic ones, extrapolated to no smearing, with no zero-point, thermal or entropy terms and no spin–orbit coupling. They hold for this slab and coverage, and the slab's size wasn't varied for this case."], "doubts": ["Some of these results are doubtful; see the notes after them."], "reacting_bonds": {"site_and_mechanism": "the two bonds swap partners", "bonds_to_form": ["Ga117–N114", "C118–H116"], "bonds_to_break": ["Ga117–C118", "N114–H116"]}, "outcome": "One saddle was found on the path.", "values": [{"quantity": "barrier, for a later part of the step", "definition": "The energy of the saddle less that of the path's start.", "eV": {"r²SCAN+rVV10": 1.5, "HSE06-D3(BJ)": 1.57, "rev-vdW-DF2": 1.46, "RPBE": 1.52, "ωB97M-V": 1.69}, "agreement": "The slab's 4 methods with dispersion span 0.23 eV, or 15% of r²SCAN+rVV10's value.", "zero_point_term_to_add_eV": {"r²SCAN+rVV10": -0.18}}, {"quantity": "saddle's energy from the gas, for a later part of the step", "definition": "The energy of the saddle less that of the reactants apart. It's negative where the saddle lies below the gas's level.", "eV": {"r²SCAN+rVV10": -1.42, "HSE06-D3(BJ)": -1.55, "rev-vdW-DF2": -1.08, "RPBE": 0.12, "ωB97M-V": -1.32}, "agreement": "The slab's 4 methods with dispersion agree on the sign, and span 0.47 eV, or 33% of r²SCAN+rVV10's value. RPBE, without dispersion, has the opposite sign to r²SCAN+rVV10.", "zero_point_term_to_add_eV": {"r²SCAN+rVV10": -0.09}}, {"quantity": "reverse barrier, for a part of the step", "definition": "The energy of the saddle less that of the path's end.", "eV": {"r²SCAN+rVV10": 0.33, "HSE06-D3(BJ)": 0.35, "rev-vdW-DF2": 0.33, "RPBE": 0.47, "ωB97M-V": 0.5}, "agreement": "The slab's 4 methods with dispersion span 0.17 eV, or 52% of r²SCAN+rVV10's value.", "zero_point_term_to_add_eV": {"r²SCAN+rVV10": -0.08}}, {"quantity": "adsorption energy", "definition": "The energy of the adsorbed complex less that of the reactants apart. It's negative where the gas binds, before it reacts. Only places near the reacting sites were searched.", "eV": {"r²SCAN+rVV10": -1.79, "HSE06-D3(BJ)": -1.92, "rev-vdW-DF2": -1.47, "RPBE": -0.23, "ωB97M-V": -1.88}, "agreement": "The slab's 4 methods with dispersion agree on the sign, and span 0.45 eV, or 25% of r²SCAN+rVV10's value. RPBE, without dispersion, has the same sign as r²SCAN+rVV10.", "zero_point_term_to_add_eV": {"r²SCAN+rVV10": 0.06}}, {"quantity": "reaction energy", "definition": "The energy of the products apart less that of the reactants apart. It's negative where the step releases energy. The surface after was relaxed from this path's end, and may not be in its lowest form.", "eV": {"r²SCAN+rVV10": -1.4, "HSE06-D3(BJ)": -1.53, "rev-vdW-DF2": -1.18, "RPBE": -0.54, "ωB97M-V": -1.44}, "agreement": "The slab's 4 methods with dispersion agree on the sign, and span 0.35 eV, or 25% of r²SCAN+rVV10's value. RPBE, without dispersion, has the same sign as r²SCAN+rVV10.", "zero_point_term_to_add_eV": {"r²SCAN+rVV10": -0.05}}, {"quantity": "reaction energy to the lowest product found", "definition": "The same equation's energy, to the lowest product of a separate search over sites and conformers, which a learned potential proposed and DFT relaxed. No path to that product was calculated. This case's series take this value. In it N114 is bonded to H115, Ga2, Ga1 and Ga117; Ga117 is bonded to C122, C126, N114 and N5.", "eV": {"r²SCAN+rVV10": -1.68, "HSE06-D3(BJ)": -1.77, "rev-vdW-DF2": -1.48, "RPBE": -0.79, "ωB97M-V": -1.66}, "agreement": "The slab's 4 methods with dispersion agree on the sign, and span 0.29 eV, or 17% of r²SCAN+rVV10's value. RPBE, without dispersion, has the same sign as r²SCAN+rVV10."}, {"quantity": "reaction energy before anything leaves", "definition": "The energy of the path's end less that of the reactants apart.", "eV": {"r²SCAN+rVV10": -1.75, "HSE06-D3(BJ)": -1.9, "rev-vdW-DF2": -1.42, "RPBE": -0.35, "ωB97M-V": -1.82}, "agreement": "The slab's 4 methods with dispersion agree on the sign, and span 0.48 eV, or 27% of r²SCAN+rVV10's value. RPBE, without dispersion, has the same sign as r²SCAN+rVV10.", "zero_point_term_to_add_eV": {"r²SCAN+rVV10": 0.0}}, {"quantity": "desorption energy of what leaves", "definition": "The energy of the products apart less that of the path's end. It includes the surface's relaxation afterwards, and no barrier to it was searched for.", "eV": {"r²SCAN+rVV10": 0.35, "HSE06-D3(BJ)": 0.36, "rev-vdW-DF2": 0.24, "RPBE": -0.19, "ωB97M-V": 0.38}, "agreement": "The slab's 4 methods with dispersion agree on the sign, and span 0.14 eV, or 40% of r²SCAN+rVV10's value. RPBE, without dispersion, has the opposite sign to r²SCAN+rVV10.", "zero_point_term_to_add_eV": {"r²SCAN+rVV10": -0.05}}], "notes": ["The search met a form of the surface 0.08 eV below the one that it began from, and energies count from the lower. A state that doesn't share that form may be too high by about as much.", "No rate is given, since the barrier or the vibrations that were calculated don't support one."], "states": {"about": "All of these are r²SCAN+rVV10's, unless a key names another method. An atom's number is its place in the cell, and a bonded neighbour is any atom within about 1.3 times the sum of the covalent radii, which at a saddle can be a mere contact. Energies count from the surface before the step, with any arriving gas far away. An imaginary wavenumber is from DFT's curvature along a direction that the optimiser's model gave, so its size is a lower limit. Stiff vibrations are the harmonic ones above 1300 cm⁻¹, of the atoms around the reacting bonds alone. A slab's gap and edges are those of the whole thin slab at its k-points, surface states and underside included, so they aren't the material's own. Those points omit Γ, so they can overstate even the slab's gap, and serve only to compare states. Where a molecule has no bound empty level, its LUMO is a state of its box. The dipole is the whole cell's, and is positive where its positive end is on top.", "in_order": [{"state": "the surface before the step", "is": "a minimum", "lengths_Å": {"N114–H116": 1.02}, "stiff_vibrations_per_cm": [1561, 3441, 3538], "bonded_neighbours_Å": {"N114": "H116 1.02, H115 1.02, Ga2 2.02, Ga3 2.15", "H116": "N114 1.02"}, "bader_charges_e": {"N114": -1.27, "H116": 0.37}, "gap_eV": {"r²SCAN+rVV10": 2.52, "HSE06-D3(BJ)": 3.35}, "band_edges_from_the_vacuum_eV": {"r²SCAN+rVV10": {"highest_filled": -5.25, "lowest_empty": -2.73}, "HSE06-D3(BJ)": {"highest_filled": -5.68, "lowest_empty": -2.33}}, "dipole_e_Å": 0.55}, {"state": "the arriving gas", "is": "a molecule of GaC₃H₉", "lengths_Å": {"Ga117–C118": 1.96}, "bonded_neighbours_Å": {"Ga117": "C122 1.96, C118 1.96, C126 1.96", "C118": "H120 1.09, H121 1.09, H119 1.09, Ga117 1.96"}, "bader_charges_e": {"Ga117": 1.31, "C118": -0.41}, "homo_lumo_gap_eV": {"r²SCAN+rVV10": 5.45, "HSE06-D3(BJ)": 6.18}}, {"state": "the adsorbed complex", "is": "a minimum off the path, the lowest that was found with the gas whole, which may lie at another site", "energy_eV": -1.79, "lengths_Å": {"Ga117–C118": 1.99, "Ga117–N7": 2.07, "Ga117–Ga28": 3.19}, "bonded_neighbours_Å": {"N7": "Ga27 1.92, Ga3 1.93, Ga28 1.94, Ga117 2.07", "Ga28": "N8 1.89, N7 1.94, N32 1.95, N40 1.98", "Ga117": "C118 1.99, C122 2.04, C126 2.05, N7 2.07", "C118": "H120 1.09, H119 1.09, H121 1.09, Ga117 1.99"}, "bader_charges_e": {"N7": -1.65, "Ga28": 1.68, "Ga117": 1.37, "C118": -0.39, "sum over the atoms from the gas": -0.12}, "gap_eV": {"r²SCAN+rVV10": 2.66, "HSE06-D3(BJ)": 3.5}, "dipole_e_Å": 0.34, "other_bonds_since_the_reactants": "N7–Ga117 formed"}, {"state": "the path's start", "is": "a minimum", "energy_eV": -2.93, "lengths_Å": {"Ga117–N114": 2.06, "C118–H116": 2.38, "Ga117–C118": 4.13, "N114–H116": 1.02}, "bonded_neighbours_Å": {"N114": "H115 1.02, H116 1.02, Ga2 1.96, Ga117 2.06", "H116": "N114 1.02", "Ga117": "C122 1.97, C126 1.97, N14 2.02, N114 2.06", "C118": "H119 1.09, H120 1.09, H121 1.10, Ga1 1.97"}, "bader_charges_e": {"N114": -1.3, "H116": 0.4, "Ga117": 1.46, "C118": -0.41, "sum over the atoms from the gas": 0.09}, "gap_eV": {"r²SCAN+rVV10": 2.11, "HSE06-D3(BJ)": 2.95}, "dipole_e_Å": 0.33, "other_bonds_since_the_reactants": "Ga1–C118 and N14–Ga117 formed, and Ga3–N114 parted"}, {"state": "the saddle", "is": "a saddle", "energy_eV": -1.42, "lengths_Å": {"Ga117–N114": 1.96, "C118–H116": 1.28, "Ga117–C118": 3.86, "N114–H116": 1.55}, "angles_deg": {"C118–Ga117–N114": 44, "H116–N114–Ga117": 110, "Ga117–C118–H116": 34, "N114–H116–C118": 162}, "imaginary_wavenumber_per_cm": 898, "bonded_neighbours_Å": {"N114": "H115 1.02, Ga2 1.87, Ga117 1.96", "H116": "C118 1.28", "Ga117": "N114 1.96, N14 2.07, C122 1.98, C126 1.99", "C118": "H120 1.09, H119 1.09, H121 1.10, H116 1.28, Ga1 2.22"}, "bader_charges_e": {"N114": -1.42, "H116": 0.33, "Ga117": 1.47, "C118": -0.43}, "gap_eV": {"r²SCAN+rVV10": 2.33, "HSE06-D3(BJ)": 3.2}, "dipole_e_Å": 0.19, "other_bonds_since_the_reactants": "Ga1–C118 and N14–Ga117 formed, and Ga3–N114 parted"}, {"state": "the path's end", "is": "a minimum", "energy_eV": -1.75, "lengths_Å": {"Ga117–N114": 1.92, "C118–H116": 1.1, "Ga117–C118": 4.32, "N114–H116": 2.59}, "bonded_neighbours_Å": {"N114": "H115 1.01, Ga2 1.83, Ga117 1.92", "H116": "C118 1.10", "Ga117": "N114 1.92, N14 2.10, C122 1.98, C126 1.99", "C118": "H121 1.09, H119 1.09, H120 1.09, H116 1.10"}, "bader_charges_e": {"N114": -1.47, "H116": 0.02, "Ga117": 1.49, "C118": -0.08}, "gap_eV": {"r²SCAN+rVV10": 1.76, "HSE06-D3(BJ)": 2.66}, "dipole_e_Å": 0.03, "other_bonds_since_the_reactants": "N14–Ga117 formed, and Ga3–N114 parted"}, {"state": "the surface after the step", "is": "a minimum", "lengths_Å": {"Ga117–N114": 1.92}, "bonded_neighbours_Å": {"N114": "H115 1.01, Ga2 1.83, Ga117 1.92", "Ga117": "N114 1.92, N14 2.11, C122 1.98, C126 1.99"}, "bader_charges_e": {"N114": -1.47, "Ga117": 1.49}, "gap_eV": {"r²SCAN+rVV10": 1.71, "HSE06-D3(BJ)": 2.58}, "band_edges_from_the_vacuum_eV": {"r²SCAN+rVV10": {"highest_filled": -5.26, "lowest_empty": -3.55}, "HSE06-D3(BJ)": {"highest_filled": -5.76, "lowest_empty": -3.18}}, "dipole_e_Å": -0.11, "other_bonds_since_the_reactants": "N14–Ga117 formed, and Ga3–N114 parted"}, {"state": "the leaving gas", "is": "a molecule of CH₄", "lengths_Å": {"C118–H116": 1.09}, "bonded_neighbours_Å": {"H116": "C118 1.09", "C118": "H121 1.09, H116 1.09, H120 1.09, H119 1.09"}, "bader_charges_e": {"H116": 0.0, "C118": 0.02}, "homo_lumo_gap_eV": {"r²SCAN+rVV10": 9.73, "HSE06-D3(BJ)": 10.18}}]}, "structures": {"about": "Positions in Å of the reacting groups and the atoms that hold them, with the vacuum along +z. The slab is periodic in its plane, so two bonded atoms may be printed a cell apart. The minima and saddles are r²SCAN+rVV10's.", "the path's start": "Ga1 1.56 2.64 14.07; Ga2 4.73 2.54 13.91; N14 4.78 -0.64 13.94; N114 4.65 1.83 15.73; H115 5.36 2.24 16.33; H116 3.75 2.10 16.12; Ga117 4.87 -0.21 15.91; C118 1.38 2.00 15.93; H119 1.84 1.04 16.12; H120 1.75 2.75 16.64; H121 0.31 1.88 16.14; C122 6.64 -0.35 16.77; H123 6.53 -0.03 17.81; H124 7.01 -1.37 16.78; H125 7.41 0.25 16.29; C126 3.37 -1.13 16.79; H127 3.60 -2.21 16.81; H128 3.26 -0.82 17.83; H129 2.42 -1.00 16.27", "the saddle": "Ga1 1.62 2.65 13.89; Ga2 4.72 2.52 13.98; N14 4.77 -0.63 13.93; N114 4.27 1.81 15.64; H115 4.62 2.35 16.43; H116 2.72 1.95 15.63; Ga117 4.75 -0.08 15.92; C118 1.50 2.01 16.01; H119 1.75 1.25 16.76; H120 1.30 2.96 16.50; H121 0.58 1.59 15.59; C122 6.53 -0.19 16.77; H123 6.43 0.12 17.81; H124 6.93 -1.21 16.77; H125 7.28 0.44 16.29; C126 3.35 -1.23 16.72; H127 3.59 -2.29 16.54; H128 3.30 -1.12 17.81; H129 2.36 -1.05 16.30", "the path's end": "Ga1 1.61 2.69 13.72; Ga2 4.74 2.51 14.05; N14 4.77 -0.64 13.92; N114 4.54 1.75 15.70; H115 4.92 2.30 16.47; H116 1.96 1.81 15.85; Ga117 4.75 -0.14 15.96; C118 0.94 1.89 16.27; H119 1.09 1.79 17.35; H120 0.49 2.86 16.09; H121 0.32 1.07 15.91; C122 6.45 -0.74 16.78; H123 6.38 -0.61 17.87; H124 6.60 -1.81 16.61; H125 7.33 -0.22 16.42; C126 3.19 -1.16 16.67; H127 3.25 -2.21 16.35; H128 3.24 -1.19 17.77; H129 2.23 -0.77 16.36"}, "notes_on_the_results": {"doubts": ["As relaxed, the surface differs from the surface as it was built and described: it has gained 1 Ga–N bond.", "At the path's start Ga117–C118 parted already. No saddle was located for that, and one may lie higher.", "The barrier counts from a well 1.13 eV below the whole adsorbed gas, in which a ligand has passed to the surface (Ga1–C118 formed). It isn't that of a direct exchange."]}, "run_times": ["relaxations with the learned potential PET-MAD and D3(BJ) (116 atoms): 81 s on 8 vCPUs (AMD EPYC).", "search for the step's paths with the learned potential PET-MAD and D3(BJ) (129 atoms): 3,942 s on 16 vCPUs (Intel Xeon).", "r²SCAN+rVV10 relaxation in our DFT code, with the learned potential PET-MAD choosing the steps, 9 runs (116 to 129 atoms): 61 to 340 s each on 16 vCPUs (AMD EPYC, AMD EPYC 9755, Intel Xeon).", "r²SCAN+rVV10 single point in our DFT code, with a search for lower electronic states, 12 runs (116 to 129 atoms): 109 to 405 s each on 16 vCPUs (AMD EPYC, AMD EPYC 9755, Intel Xeon).", "r²SCAN+rVV10 relaxation of a molecule in our DFT code, with the learned potential PET-MAD choosing the steps, 2 runs (5 to 13 atoms): 12 to 19 s each on 8 vCPUs (AMD EPYC).", "r²SCAN+rVV10 single point of a molecule in our DFT code, with a search for lower electronic states, 2 runs (5 to 13 atoms): 26 to 30 s each on 8 vCPUs (AMD EPYC, Intel Xeon).", "r²SCAN+rVV10 search for saddles and their ends in our DFT code, with the learned potential PET-MAD choosing the steps, 3 runs (129 atoms): 1,025 to 8,287 s each on 16 vCPUs (AMD EPYC).", "search for the lowest product with the learned potential PET-MAD and D3(BJ) (129 atoms): 509 s on 16 vCPUs (AMD EPYC).", "rev-vdW-DF2 single point in our DFT code, with a search for lower electronic states, 3 runs (116 to 129 atoms): 81 to 215 s each on 16 vCPUs (AMD EPYC, AMD EPYC 9755, Intel Xeon).", "RPBE single point in our DFT code, with a search for lower electronic states, 3 runs (116 to 129 atoms): 71 to 206 s each on 16 vCPUs (AMD EPYC, AMD EPYC 9755, Intel Xeon).", "HSE06-D3(BJ) single point in our DFT code, with a search for lower electronic states, 3 runs (116 to 129 atoms): 25 to 29 s each on one H100.", "ωB97M-V single point in our DFT code, with a search for lower electronic states, 3 runs (116 to 129 atoms): 68 to 83 s each on one H100.", "rev-vdW-DF2 single point of a molecule in our DFT code, with a search for lower electronic states, 2 runs (5 to 13 atoms): 15 to 19 s each on 8 vCPUs (AMD EPYC, Intel Xeon).", "RPBE single point of a molecule in our DFT code, with a search for lower electronic states, 2 runs (5 to 13 atoms): 7 to 14 s each on 8 vCPUs (AMD EPYC, Intel Xeon).", "HSE06-D3(BJ) single point of a molecule in our DFT code, with a search for lower electronic states, 2 runs (5 to 13 atoms): 25 to 38 s each on 8 vCPUs (AMD EPYC, Intel Xeon).", "ωB97M-V single point of a molecule in our DFT code, with a search for lower electronic states, 2 runs (5 to 13 atoms): 45 to 55 s each on 8 vCPUs (AMD EPYC, Intel Xeon).", "rev-vdW-DF2 single points on 4 structures in our DFT code, with a search for lower electronic states (129 atoms): 554 s on 16 vCPUs (Intel Xeon).", "RPBE single points on 4 structures in our DFT code, with a search for lower electronic states (129 atoms): 783 s on 16 vCPUs (Intel Xeon).", "HSE06-D3(BJ) single points on 4 structures in our DFT code, with a search for lower electronic states (129 atoms): 3,341 s on 16 vCPUs (AMD EPYC).", "a run of our DFT code that needed more memory (124 atoms): 2,980 s on 16 vCPUs (Intel Xeon).", "ωB97M-V single points on 4 structures in our DFT code, with a search for lower electronic states (129 atoms): 20,630 s on 32 vCPUs (Intel Xeon).", "r²SCAN+rVV10 force constants by finite differences in our DFT code, 6 runs (116 to 129 atoms): 408 to 4,028 s each on 16 vCPUs (AMD EPYC, AMD EPYC 9755, Intel Xeon).", "r²SCAN+rVV10 force constants by finite differences in our DFT code, 2 runs (5 to 13 atoms): 98 to 217 s each on 8 vCPUs (AMD EPYC, Intel Xeon).", "search for paths from the adsorbed complex with the learned potential PET-MAD and D3(BJ) (129 atoms): 3,117 s on 8 vCPUs (AMD EPYC 9755)."]}